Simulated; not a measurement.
{"formula": "La2O2Te", "space_group": "I4/mmm", "property": "lattice thermal conductivity", "of": {"temperature_K": 600}, "method": {"name": "the phonons' Boltzmann equation with three-phonon, four-phonon and isotope scattering, and wave-like tunnelling between branches, on forces from r²SCAN", "program": "The DFT code, phono3py 4.13 and FourPhonon 1.3, with our own scripts for the force constants", "known_error": "In our test of r²SCAN near 300 K on 44 crystals that are bonded in three dimensions, it lay typically 13% above single crystals' measured values and 50% above polycrystals', and one in ten was off by a factor of 2."}, "notes": ["The conductivity is a mean over directions, for the perfect lattice as it is at 0 K, whether or not that survives to this temperature.", "The force constants were fitted to the forces in 102 randomly displaced supercells, with Born charges found by perturbation theory with r²SCAN.", "The strongest bonds set the cubic forces' share, which says little of a loosely held atom.", "The carriers' medians are weighted by the heat that each mode carries, and that of the free path needn't be the product of the other two. These medians follow whichever modes still carry the heat, so more scattering can raise them.", "The carriers' speed along a direction is only its part that way, and the figures that name no direction are of the mean.", "Branches are counted from the lowest at each wavevector.", "The phonons' mesh has 2,890 wavevectors, and a listed mode's share of the heat is that of all its equivalent wavevectors together. The modes nearest Γ also stand for the longer waves that the mesh misses, so their shares, and those of the lowest frequencies, depend on the mesh. The four-phonon rates are sampled at random, so the lifetime and share of a mode that is scattered mostly that way can be far off.", "Tunnelling between branches is in the conductivity, and is left out of the shares of the heat and of the medians.", "The grains' walls are taken to scatter every phonon. The values by axis within one grain have the bulk crystal's tunnelling.", "Wavevectors q are in the reciprocal axes of the conventional cell.", "The values leave out spin–orbit coupling.", "The remaining notes are on the crystal's structure and ground state.", "The gap in r²SCAN is typically 20 to 30% too narrow, by our tests.", "With spin–orbit coupling a gap in r²SCAN is usually too narrow, so it needn't be nearer the real one than the gap without."], "structure": {"cell": {"a": 4.131, "c": 13.159}, "sites": [["La", "4e", 0, 0, 0.3409], ["O", "4d", 0, 0.5, 0.25], ["Te", "2a", 0, 0, 0]], "relaxed_in": "r²SCAN", "starting_structure": "a measured one from the Crystallography Open Database"}, "values": {"conductivity_W_per_m_K": 3.5, "conductivity_by_axis_W_per_m_K": {"a": 4.4, "b": 4.4, "c": 1.8}, "isotopically_pure_conductivity_W_per_m_K": 3.6, "conductivity_in_100_nm_grains_W_per_m_K": 2.9, "conductivity_by_axis_within_one_100_nm_grain_W_per_m_K": {"a": 3.7, "b": 3.7, "c": 1.4}, "frequency_below_which_heat_is_carried_in_100_nm_grains_cm-1": {"50%": 74, "90%": 346}, "percent_of_heat_by_the_lowest_three_branches_in_100_nm_grains": 57, "lattice_thermal_diffusivity_mm2_per_s": 2.0, "isochoric_heat_capacity_MJ_per_m3_K": 1.79, "heat_carriers": {"median_free_path_nm": 10, "median_speed_km_per_s": 2.3, "median_lifetime_ps": 5.1, "percent_of_heat_capacity_that_carries_half_the_heat": 4.3}, "heat_carriers_along_the_best_direction": {"median_speed_km_per_s": 1.8, "median_lifetime_ps": 4.4, "percent_of_heat_capacity_that_carries_half_the_heat": 3.6}, "heat_carriers_along_the_worst_direction": {"median_speed_km_per_s": 1.8, "median_lifetime_ps": 9.4, "percent_of_heat_capacity_that_carries_half_the_heat": 0.51}, "frequency_below_which_heat_is_carried_cm-1": {"50%": 65, "90%": 339}, "percent_of_heat_by_frequency_cm-1": {"0 to 50": 34, "50 to 100": 39, "100 to 150": 8, "150 to 200": 2, "200 to 250": 0, "250 to 300": 1, "300 to 350": 9, "350 to 400": 4, "over 400": 4}, "percent_of_heat_by_branch": {"1": 14, "2": 30, "3": 20, "4": 6, "5": 3, "6": 4, "7 to 15": 23}, "modes_that_carry_the_most_heat": [{"branch": 3, "at": "q = (1/17, 0, 0)", "equivalent_wavevectors": 4, "frequency_cm-1": 23, "speed_km_per_s": 4.7, "lifetime_ps": 53, "percent_of_heat": 3.4}, {"branch": 2, "at": "q = (1/17, 0, 1/5)", "equivalent_wavevectors": 8, "frequency_cm-1": 18, "speed_km_per_s": 2.6, "lifetime_ps": 71, "percent_of_heat": 2.4}, {"branch": 2, "at": "q = (1/17, 1/17, 0)", "equivalent_wavevectors": 4, "frequency_cm-1": 20, "speed_km_per_s": 2.9, "lifetime_ps": 110, "percent_of_heat": 2.2}, {"branch": 3, "at": "q = (0, 0, 1/5)", "equivalent_wavevectors": 2, "frequency_cm-1": 21, "speed_km_per_s": 4.0, "lifetime_ps": 49, "percent_of_heat": 1.2}, {"branch": 2, "at": "q = (1/17, 0, 0)", "equivalent_wavevectors": 4, "frequency_cm-1": 13, "speed_km_per_s": 2.7, "lifetime_ps": 50, "percent_of_heat": 1.0}, {"branch": 3, "at": "q = (2/17, 0, 0)", "equivalent_wavevectors": 4, "frequency_cm-1": 45, "speed_km_per_s": 4.4, "lifetime_ps": 26, "percent_of_heat": 1.0}, {"branch": 3, "at": "q = (2/17, 0, 1/5)", "equivalent_wavevectors": 8, "frequency_cm-1": 46, "speed_km_per_s": 4.2, "lifetime_ps": 15, "percent_of_heat": 1.0}, {"branch": 3, "at": "q = (2/17, 1/17, 1/5)", "equivalent_wavevectors": 16, "frequency_cm-1": 49, "speed_km_per_s": 3.8, "lifetime_ps": 9.2, "percent_of_heat": 1.0}], "heat_capacity_weighted_anharmonic_linewidth_percent_of_frequency": 3.7, "cubic_forces_at_classical_thermal_displacements_percent_of_harmonic": 20, "four_phonon_percent_of_heat_carrying_phonons_scattering": 20, "tunnelling_percent_of_conductivity": 4}, "ground_state": {"method": "r²SCAN", "program": "dft", "energy_above_hull_meV_per_atom": 0, "magnetic_order": "none"}, "notes_on_the_results": {"notes": ["The conductivity would be 36% higher without four-phonon scattering, and 5% lower in the relaxation-time approximation.", "Our own correction for the longest sound waves, which phono3py's mesh samples poorly, gives 5% of the conductivity.", "Tunnelling isn't calculated again for the mean values without four-phonon scattering, with one isotope of each element and in grains, but is held at 0.16 W/(m K).", "By the fitted force constants, the lowest optical mode at Γ is 72 cm⁻¹, moving the atoms mostly perpendicular to c, with 71% of its kinetic energy on Te and 28% on La; and the lowest mode of the waves that double the cell, at the zone-boundary point q = (0, 0, 1), is 35 cm⁻¹, moving the atoms mostly perpendicular to c, with 91% of its kinetic energy on La. Under 40 cm⁻¹ the fit can be off by tens of cm⁻¹, and can hide a weak instability.", "A separate calculation of its harmonic spectrum, by frozen waves, found no imaginary mode at its own wavevectors."]}, "run_times": {"this_property": ["Drawing of randomly displaced supercells: 1 s on 4 vCPUs (AMD EPYC).", "r²SCAN single point, 106 runs: from 11 s (20 atoms, 12 k-points) to 39 s (25 atoms, 12 k-points) on 4 vCPUs (AMD EPYC), summing to 35 min.", "r²SCAN DFPT permittivity and Born charges with their ground state (5 atoms, 147 k-points, further k-points of its own for the field's response): 31 s on 4 vCPUs (AMD EPYC).", "phono3py and FourPhonon, phonon Boltzmann transport with three-phonon scattering and randomly sampled four-phonon processes, after a fit of force constants to given forces (5 atoms, 2,890 three-phonon q-points): 2.7 min on 16 vCPUs (AMD EPYC).", "Together these used 3.1 vCPU-hours."]}}